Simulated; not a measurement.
{"formula": "SrPb2Sb2", "space_group": "R-3m", "property": "band gap", "method": {"name": "HSE06, without phonons or spin–orbit coupling, but for the values that name the coupling", "program": "dft", "known_error": "In our tests on 27 semiconductors to which it gave under 1 eV, HSE06 missed the measured gap by 0.2 eV on average."}, "notes": ["The change that spin–orbit coupling makes to the gap is from HSE06 made self-consistent with it.", "The remaining notes are on the crystal's structure and ground state.", "The ground state's two gaps alone don't show whether spin–orbit coupling has inverted the bands."], "caution": "Some of these results are doubtful; see the notes after them.", "values": {"band_gap_eV": 0.12, "gap_type": "direct", "valence_top_at": "Γ", "conduction_bottom_at": "Γ", "least_direct_gap_eV": 0.12, "band_gap_with_spin_orbit_eV": 0.16, "gap_type_with_spin_orbit": "indirect", "least_direct_gap_with_spin_orbit_eV": 0.2}, "structure": {"cell": {"a": 4.569, "c": 28.608}, "sites": [["Sr", "3a", 0, 0, 0], ["Pb", "6c", 0, 0, 0.209], ["Sb", "6c", 0, 0, 0.4052]], "relaxed_in": "r²SCAN+rVV10", "starting_structure": "a calculated one from the Alexandria database"}, "ground_state": {"method": "r²SCAN+rVV10", "program": "dft", "energy_above_hull_meV_per_atom": 0, "band_gap_eV": 0.0, "band_gap_with_spin_orbit_eV": 0.14, "magnetic_order": "none"}, "notes_on_the_results": {"notes": ["In so narrow a gap the coupling may have inverted the bands, which this calculation doesn't check.", "The remaining notes are on the crystal's structure and ground state.", "The ground state's bands, in r²SCAN+rVV10, touch or overlap only slightly, and that functional can close a real gap."]}, "run_times": {"this_property": ["HSE06 single point with band energies, 3 runs (5 atoms, 100 k-points, bands at 3 k-points): 15 to 31 s each on 16 vCPUs, summing to 68 s.", "HSE06+SOC single point with band energies, 7 runs (5 atoms, 100 k-points): from 1.9 min (bands at 6 k-points) to 5.3 min (bands at 12 k-points) on 16 vCPUs, summing to 23 min.", "Together these used 6.3 vCPU-hours."]}}